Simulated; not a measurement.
{"formula": "SrCu2Si", "space_group": "Cmcm", "property": "relaxed structure and formation energy", "method": {"name": "r²SCAN", "program": "dft", "known_error": "On alloys and other crystals with few anions or none in our tests, it missed measured formation enthalpies by 0.05 eV per atom and volumes by 1.5% on average. Its competing phases and elements may have used any of our builds. Put on one zero, their energies agreed within 0.13 meV per atom in nine of ten, but about one magnetic run in fifty ended in another state."}, "notes": ["A learned potential took the relaxation's first steps, and DFT finished it. No distortion of lower symmetry was looked for, except any that an order of spins or orbitals brings, so the crystal may be unstable against one.", "The hull is built from a list of measured and predicted phases of these elements, in the same method. Most of those were relaxed by a learned potential and then loosely by DFT, which in a few left the potential's cell as it was.", "In our tests the cohesive energies of 22 transition metals missed by 0.4 eV per atom on average, and a compound carries its elements' errors in proportion.", "The states at the Fermi level are averaged over about 0.1 eV.", "A label such as Cu1 counts that element's sites, in the structure's order.", "The formation energy is relative to fcc Sr (ferromagnetic in r²SCAN, unlike the real metal; the moments lower that metal by about 8 meV per Sr atom), fcc Cu and diamond Si."], "structure": {"cell": {"a": 4.209, "b": 17.297, "c": 4.183}, "sites": [["Sr", "4c", 0, 0.1061, 0.25], ["Cu", "4c", 0, 0.459, 0.25], ["Cu", "4c", 0, 0.7508, 0.25], ["Si", "4c", 0, 0.3192, 0.25]], "relaxed_in": "r²SCAN", "before_relaxation": {"source": "a calculated one, made by putting other elements into a structure from the Materials Project or the Crystallography Open Database and relaxing it with the learned potential PET-OMat", "space_group": "Cmcm", "cell": {"a": 4.229, "b": 17.445, "c": 4.195}, "sites": [["Sr", "4c", 0, 0.1065, 0.25], ["Cu", "4c", 0, 0.4576, 0.25], ["Cu", "4c", 0, 0.7506, 0.25], ["Si", "4c", 0, 0.3192, 0.25]]}}, "values": {"formation_energy_eV_per_atom": -0.242, "energy_above_hull_meV_per_atom": 81, "cohesive_energy_eV_per_atom": 3.8, "band_gap_eV": 0.0, "states_at_fermi_level_per_eV_per_atom": 0.46, "unenhanced_sommerfeld_coefficient_mJ_per_K2_per_mol_of_atoms": 1.08, "density_g_per_cm3": 5.3, "volume_Å3_per_atom": 19.03, "magnetic_order": "none", "dimensions_of_bonding": 3, "is_polar": false, "nearest_neighbours_Å": {"Cu–Si": 2.41, "Sr–Cu": 3.17}, "neighbours": {"Sr": "10 Cu at 3.17 to 3.30 Å and 4 Si at 3.24 Å [1 more Si at 3.69 Å]", "Cu1": "1 Si at 2.42 Å, 2 Cu at 2.53 Å and 6 Sr (4 at 3.17 and 2 at 3.30 Å)", "Cu2": "4 Si (2 at 2.41 and 2 at 2.42 Å), 4 Cu at 2.97 Å and 4 Sr (2 at 3.24 and 2 at 3.27 Å)", "Si": "5 Cu (2 at 2.41 and 3 at 2.42 Å) and 4 Sr at 3.24 Å [1 more Sr at 3.69 Å]"}, "shortest_distances_of_other_pairs_Å": {"Si–Si": 3.81}, "lowest_mixture_of_other_formulas": [{"formula": "Sr2Cu3Si2", "space_group": "R-3m", "share_of_atoms": 0.875, "formation_energy_eV_per_atom": -0.369, "structure_is_from": "our own calculations"}, {"formula": "Cu", "share_of_atoms": 0.125}], "energy_above_that_mixture_meV_per_atom": 81}, "notes_on_the_results": {"notes": ["Another structure of this formula, one from Alexandria in space group P6_3/mmc, lies 77 meV per atom below the crystal. That structure has a formation energy of −0.319 eV per atom and 19.5 Å³ per atom, and is listed with 8 atoms in its primitive cell. On its own mesh of k-points, that structure's gap is zero in r²SCAN.", "No lower state came from starting with parallel spins."]}, "run_times": {"relaxation_and_ground_state": ["The learned potential PET-MAD, first guess at the structure, which DFT may not use (8 atoms): 13 s on 4 vCPUs (Intel Xeon).", "r²SCAN single point, 5 runs (8 atoms): from 6 s (196 k-points, light settings) to 50 s (196 k-points, spin-polarised, light settings) on 4 vCPUs, summing to 92 s.", "r²SCAN relaxation (8 atoms, 280 k-points, 5 steps): 19 s on 4 vCPUs (Intel Xeon 6975P-C).", "r²SCAN single point with band energies (8 atoms, 320 k-points, bands at 254 k-points): 26 s on 4 vCPUs (Intel Xeon 6975P-C).", "Together these used 10 vCPU-minutes."]}}